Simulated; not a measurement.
{"formula": "ZnTa2O6", "space_group": "P4_2/mnm", "property": "effective masses", "method": {"name": "r²SCAN without spin–orbit coupling or phonons, as the bare bands' conductivity masses, averaged over each edge's carriers at 300 K", "program": "The DFT code and BoltzTraP2 26.3.1", "known_error": "In our tests against HSE06 with spin–orbit coupling, r²SCAN's mean masses were 8% off for the electrons of 12 semiconductors and 13% off for the holes of nine, which were mostly too light."}, "notes": ["A carrier's mass is the harmonic mean over directions.", "The distance to the next band is the least at one k-point, among the states within 0.1 eV of the edge.", "The remaining notes are on the crystal's structure and ground state.", "In a wide-gap oxide of Ti, V, Nb, Ta, Mo or W, the gap in r²SCAN is typically 0 to 15% below the measured edge of absorption, by our tests."], "structure": {"cell": {"a": 4.739, "c": 9.189}, "sites": [["Zn", "2a", 0, 0, 0], ["Ta", "4e", 0, 0, 0.332], ["O", "4f", 0.3109, 0.3109, 0], ["O", "8j", 0.2957, 0.2957, 0.323]], "relaxed_in": "r²SCAN", "starting_structure": "a calculated one from the Materials Cloud three-dimensional crystals database, as copied in the data set Massive Atomic Diversity"}, "values": {"electron_mass_mₑ": 1.9, "electron_masses_by_direction_mₑ": {"in the ab plane": 3.0, "along c": 1.1}, "electron_density_of_states_mass_mₑ": 5.1, "effective_density_of_conduction_states_at_300_K_per_cm3": 2.8e+20, "conduction_bottom_at": "Γ", "distance_to_the_next_conduction_band_eV": 0.0, "hole_mass_mₑ": 2.1, "hole_masses_by_direction_mₑ": {"in the ab plane": 1.9, "along c": 2.7}, "hole_density_of_states_mass_mₑ": 2.0, "effective_density_of_valence_states_at_300_K_per_cm3": 7.2e+19, "valence_top_at": "Γ", "distance_to_the_next_valence_band_eV": 0.2}, "ground_state": {"method": "r²SCAN", "program": "dft", "energy_above_hull_meV_per_atom": 7, "magnetic_order": "none"}, "notes_on_the_results": {"notes": ["The remaining notes are on the crystal's structure and ground state.", "The crystal lies 7 meV per atom above another structure of this formula, a measured one (COD 2002311) in space group Pbcn."]}, "run_times": {"this_property": ["r²SCAN single point with band energies, 2 runs (18 atoms, 75 k-points): 8 s (bands at 3 k-points) and 14 s (bands at 40 k-points) on 4 vCPUs.", "r²SCAN single point with band energies, 4 runs (18 atoms, 75 k-points): from 11 s (bands at 320 k-points) to 19 s (bands at 248 k-points) on 16 vCPUs (AMD EPYC), summing to 57 s.", "BoltzTraP2, band interpolation and Boltzmann transport (18 atoms, 8 bands, 457 irreducible k-points): 15 s on 4 vCPUs (AMD EPYC).", "Together these used 18 vCPU-minutes."]}}